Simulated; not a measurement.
{"formula": "Pt2AgIn", "space_group": "P4/mmm", "property": "Bader charges", "method": {"name": "r²SCAN, with Bader's analysis of the density", "program": "our DFT code", "known_error": "In our tests on over 100 crystals, our DFT code's and VASP's mean charges of an element differed by 0.01 e in the median, and by about 0.3 e at most, in perchlorates, where our DFT code's match a calculation with all the electrons."}, "notes": ["A Bader charge is not an oxidation state: in a salt it's usually smaller, and in an alloy it also counts how the atoms share the space.", "Our own script averages the atoms' charges, and gives any maximum of the density on a bond between two like atoms of a non-metal or metalloid to those atoms.", "Electrons between the atoms, as in an electride, count as an atom's unless the density has a maximum there.", "The values leave out spin–orbit coupling."], "structure": {"cell": {"a": 4.141, "c": 3.889}, "sites": [["Pt", "2e", 0, 0.5, 0.5], ["Ag", "1a", 0, 0, 0], ["In", "1c", 0.5, 0.5, 0]], "relaxed_in": "r²SCAN", "starting_structure": "a calculated one, made by putting other elements into a structure from the Materials Project or the Crystallography Open Database and relaxing it with the learned potential PET-OMat"}, "values": {"mean_charges_e": {"Pt": -0.56, "Ag": 0.14, "In": 0.99}, "mean_basin_volumes_Å3": {"Pt": 18.9, "Ag": 14.9, "In": 13.9}}, "ground_state": {"method": "r²SCAN", "program": "our DFT code", "energy_above_hull_meV_per_atom": 22, "magnetic_order": "none"}, "run_times": {"this_property": ["Our DFT code, r²SCAN single point with Bader charges (4 atoms, 3,168 k-points): 21 s on 4 vCPUs (AMD EPYC)."]}}